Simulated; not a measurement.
{"formula": "Ca2AlWO6", "space_group": "P2_1/c", "property": "magnetic ordering temperature, exchange couplings and magnons", "method": {"name": "r²SCAN+U (U = 3 eV on W) fit to collinear orders' energies, with a classical Monte Carlo", "program": "The DFT code and UppASD 6.0.2", "known_error": "On oxides and fluorides with a U it was mostly too low, and came within a quarter of the measured ordering temperature for 7 of 9 in our first test but only 1 of 11 in a second, where it gave 0.1 to 2 times the measured one, and it was far too high for a ferromagnetic iodide."}, "notes": ["The couplings are from the energies of collinear orders, with the relaxed crystal held. 21 runs were made, in cells of up to 40 atoms. The k-meshes have 18 to 36 points.", "The Curie–Weiss temperature is much rougher than an ordering temperature, and can have the wrong sign where couplings compete.", "A coupling's neighbours are the number of such pairs that an atom of its first site has, on average.", "With the same couplings, quantum spins S would have mean-field and Curie–Weiss temperatures (S + 1)/S times as large as these classical ones.", "With a U the couplings and magnons may still be too strong. Classical spins order too low, which can hide that in the temperature.", "The values leave out spin–orbit coupling.", "The remaining notes are on the crystal's structure and ground state.", "The gap in r²SCAN+U may be too narrow, but a U on Mo or W can also open a gap in a crystal that is really a metal.", "The magnetic orders were compared without spin–orbit coupling, which is strong on W, and can change which is lowest.", "r²SCAN+U can choose the wrong magnetic order, or give one to a crystal that really has none.", "A U can give moments to a compound with one d electron that really has none, as it does the metal SrVO₃, and VO₂, whose ions really pair."], "caution": "The crystal's structure or ground state is in some doubt; see the notes after the results.", "structure": {"cell": {"a": 5.32, "b": 5.406, "c": 9.332, "beta": 125.11}, "sites": [["Ca", "4e", 0.2464, 0.0393, 0.7516], ["Al", "2a", 0, 0, 0], ["W", "2d", 0.5, 0, 0.5], ["O", "4e", 0.1784, 0.2089, 0.4655], ["O", "4e", 0.2433, 0.7024, 0.4607], ["O", "4e", 0.3151, 0.0175, 0.243]], "relaxed_in": "r²SCAN+U (U = 3 eV on W)", "starting_structure": "a calculated one from the Alexandria database"}, "values": {"curie_temperature_K": 20, "mean_field_temperature_K": 26, "curie_weiss_temperature_K": 26, "model_keeps_the_order": true, "magnon_bandwidth_meV": 27, "spin_wave_stiffness_meV_Å2": 63, "exchange_stiffness_pJ_per_m": 0.23, "mean_spins_with_what_they_induce_μB": {"W": 1.0}, "chief_couplings": [{"pair": "W–W", "distance_Å": 5.37, "neighbours": 4, "J_meV": 0.8}, {"pair": "W–W", "distance_Å": 5.4, "neighbours": 4, "J_meV": 0.87}, {"pair": "W–W", "distance_Å": 5.4, "neighbours": 2, "J_meV": 0.08}]}, "ground_state": {"method": "r²SCAN+U", "program": "dft", "energy_above_hull_meV_per_atom": 26, "magnetic_order": "ferromagnetic"}, "notes_on_the_results": {"notes": ["They are fitted to E = −Σ J e·e over pairs of unit vectors, so a positive J favours parallel spins. There are 7 couplings, out to 9.3 Å, which take in those of longer bonds. Of the couplings, 4 are too small to tell from none, and taken as none. The fit has no separate term for one bond within that reach. The fit misses the energies by 0.06 meV per spin, where those energies span 6.8 meV per spin.", "All of one atom's couplings add up to: W +6.84 meV.", "In the model this order is stable against every small turn, so no spiral, canting or other order lies lower.", "The magnons are from linear spin-wave theory without anisotropy. Their stiffness is the geometric mean of three principal values that run from 47 to 97 meV Å².", "The remaining notes are on the crystal's structure and ground state.", "The lowest calculated mixture of competing phases rests on the fitted energy of W, with which that metal's compounds are usually off by 0.1 eV for each of its atoms, and seldom by over 0.3. Alloys and other metal-rich compounds of W are left out in r²SCAN+U, and one of them might lower the mixture."]}, "run_times": {"this_property": ["r²SCAN+U single point, 20 runs (spin-polarised): from 12 s (20 atoms, 36 k-points) to 30 s (40 atoms, 24 k-points) on 16 vCPUs (AMD EPYC), summing to 6.0 min.", "r²SCAN+U single point (20 atoms, 36 k-points, spin-polarised): 26 s on 4 vCPUs (AMD EPYC).", "UppASD, classical Heisenberg Monte Carlo temperature scan with the model's ground state and spin waves (2 spins and 10 couplings per cell, supercells of some thousands of spins): 23 s on 16 vCPUs (AMD EPYC).", "Together these used 1.7 vCPU-hours."]}}